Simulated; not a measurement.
{"material": "amorphous SiO₂/largely crystalline HfO₂ with an oxide layer of 75% Ac and 25% Pb", "family": "dipole layers between amorphous silica and largely crystalline hafnia", "design": {"dopant": "Pb", "codopant": "Ac", "share": 75}, "added_cations_1e14_per_cm2": {"Ac": 5.44, "Pb": 1.81}, "method": "Learned potentials made this structure. NEP89 quenched the two films, and PET-MAD relaxed them, and then, with every mass set to 25 u, melted the middle of the stack at 5000 K, held it at 3200 K for 4.5 ps, cooled it to 1400 K in 9 ps and then to 100 K, and relaxed it. r²SCAN at 500 eV (PAW, Γ point, dipole correction) then relaxed it for up to 12 steps, towards 0.12 eV/Å. Atoms tagged 0 stayed where the potentials put them, and those tagged 2 moved as one body. The undoped stacks' and crystalline oxides' values were calculated beforehand in the DFT code, with the same PAW files. A threshold shift is the vacuum step of a blank, which is the same stack with a layer of HfO₂, less this stack's.", "check_against_measurements": "This method missed its check: for six elements, differences between mean shifts were 0.32 V off, where 0.25 was allowed and predicting no change gives 0.44. That supports a large change's direction, and not its size. The other quantities are unchecked. No measured shift was compared for Ac. No measured shift was compared for Pb.", "limits": "There is no silicon channel, gate metal or fixed charge, and the layer was put at the interface by hand. The potentials have no explicit long-range electrostatics. PET-MAD's energies favour large dipoles more than r²SCAN's do, so it probably exaggerates differences between layers. The slab's free faces can set its gap. The melt's height is fixed by an assumed volume for each oxide, which the added thickness mostly repeats.", "note": "This is one small glass. Its step scatters from glass to glass by 0.6 to 1.2 V, depending on the layer, so only the mean of many is a prediction. A state's shares are as the DFT code divides it among the atoms, and another division would give other shares.", "zero_of_the_shifts": "The blank only adds HfO₂ to HfO₂, which should shift nothing, yet its vacuum step lies 0.26 ± 0.05 V from that of the stack with no layer, for an unknown cause. So the zero of these shifts is unsure by about that much, and those from the blank were mostly more negative than the measured ones.", "threshold_shift_of_all_cells_V": {"mean": -0.815, "standard_error": 0.072, "cells": 127, "mean_from_the_stack_with_no_layer": -0.549}, "r2SCAN": {"vacuum_step_hafnia_less_silica_eV": -0.136, "slab_gap_eV": 3.143, "highest_filled_state_shares": {"O": 0.94, "Si": 0.0, "Hf": 0.04, "Ac": 0.01, "Pb": 0.0}, "lowest_empty_state_shares": {"O": 0.53, "Si": 0.44, "Hf": 0.0, "Ac": 0.0, "Pb": 0.02}, "threshold_shift_V": -0.955, "largest_force_left_eV_per_angstrom": 0.06, "dopants": {"Ac": {"effective_coordination_number": 6.06, "oxygen_bond_angstrom": 2.579, "share_of_its_oxygens_on_Si": 0.33, "share_of_its_oxygens_on_Hf": 0.73}, "Pb": {"effective_coordination_number": 2.44, "oxygen_bond_angstrom": 2.246, "share_of_its_oxygens_on_Si": 0.6, "share_of_its_oxygens_on_Hf": 0.4}}, "Si_O_Si_bridges": 42, "oxygens_on_one_Si": 11, "O_O_bonds": 0}, "structure_from_the_learned_potentials": {"cell_angstrom": [10.5, 10.5, 30.0], "elements": "O O O Si O O Si Si O O O O O O Si O O Si Si O O O Si O O Si Si Si Si O O O Si Si O O O O O O O O O Si O Si O O O O O O Si Si Si O Si O Si O Si O O Si O Si Si O O O O O O O Hf Hf O O O Hf O O O Hf O Hf Hf O O O O Hf O Hf O O Hf O Hf O Hf O O Hf O Hf O O O O O O Hf O O O O Hf Hf Hf O O O O O Hf O Hf O O O Hf Hf Hf O O Hf O Hf O O O O O O O O O O O Ac Ac O O Pb Ac O O Pb Ac Ac Ac O", "tags": "0101010001001100011110011111000000101000011100110011001110000000111100112121111221111222211111112111122221221222211122112221111212112112212211211111111111111111111", "positions_angstrom": [[1.491, 1.993, 8.87], [2.493, 4.184, 10.377], [9.067, 2.102, 5.364], [6.07, 9.464, 10.704], [9.126, 8.83, 7.521], [3.718, 6.128, 12.103], [10.117, 4.784, 8.245], [3.852, 3.66, 6.533], [1.049, 8.034, 7.588], [5.675, 8.712, 9.355], [8.272, 7.332, 5.521], [5.706, 0.946, 8.091], [8.25, 3.341, 11.846], [0.319, 10.08, 9.285], [5.2, 6.271, 7.147], [8.322, 10.027, 5.326], [3.523, 3.583, 8.093], [0.663, 1.057, 9.935], [2.431, 5.119, 11.717], [2.252, 4.137, 12.986], [0.76, 4.508, 16.536], [2.605, 4.09, 5.62], [10.39, 8.672, 8.524], [1.34, 1.191, 11.372], [1.147, 6.089, 11.382], [7.024, 2.804, 12.897], [8.596, 2.881, 10.375], [10.001, 3.968, 15.643], [1.323, 4.971, 5.995], [8.034, 4.657, 5.718], [4.728, 7.453, 6.142], [4.507, 6.543, 8.595], [7.152, 0.854, 8.842], [3.943, 8.838, 6.437], [3.463, 8.132, 10.583], [4.949, 4.838, 6.443], [9.801, 4.747, 9.871], [9.481, 3.463, 7.542], [6.614, 1.457, 5.645], [8.233, 0.871, 7.623], [0.058, 4.29, 5.256], [7.364, 10.29, 10.07], [5.708, 2.718, 11.899], [4.228, 8.02, 9.165], [1.112, 4.947, 7.623], [1.286, 8.006, 5.976], [9.745, 1.866, 10.097], [3.841, 1.998, 10.121], [4.82, 10.1, 6.011], [6.773, 6.34, 7.408], [8.992, 5.21, 15.331], [10.158, 7.536, 9.726], [9.26, 3.594, 5.924], [5.319, 1.043, 6.5], [2.778, 2.946, 9.354], [5.778, 8.285, 11.865], [4.53, 1.68, 11.516], [9.29, 6.03, 7.606], [9.034, 8.709, 5.897], [0.013, 8.662, 5.248], [8.076, 6.075, 6.524], [2.578, 8.879, 5.587], [1.52, 6.485, 5.498], [8.101, 0.973, 6.0], [7.329, 2.384, 9.533], [4.12, 7.739, 12.051], [10.141, 6.289, 10.792], [3.673, 8.568, 13.336], [3.565, 8.89, 8.016], [4.25, 2.17, 6.104], [5.204, 0.176, 11.364], [7.33, 1.326, 13.461], [6.956, 5.268, 24.046], [1.924, 3.183, 20.528], [4.244, 5.505, 24.146], [6.164, 8.628, 20.197], [1.646, 2.256, 18.217], [9.405, 0.388, 19.458], [0.549, 7.507, 20.57], [4.36, 1.602, 24.185], [8.268, 0.153, 24.188], [4.137, 10.26, 16.29], [0.421, 1.685, 21.987], [9.681, 8.873, 19.978], [6.819, 2.05, 18.378], [7.025, 7.195, 23.36], [1.462, 3.461, 22.577], [5.322, 7.218, 24.579], [0.041, 3.385, 24.165], [0.018, 3.083, 14.333], [3.907, 0.97, 18.661], [0.623, 1.577, 19.82], [4.221, 2.941, 17.058], [2.659, 1.091, 16.829], [8.321, 1.327, 21.902], [6.18, 6.744, 21.053], [9.618, 8.976, 23.981], [3.324, 9.374, 21.955], [4.501, 5.702, 20.334], [6.736, 0.375, 15.961], [7.996, 1.876, 19.999], [8.084, 7.953, 24.753], [8.371, 6.078, 22.215], [9.234, 5.005, 23.74], [5.751, 1.852, 22.753], [3.574, 3.022, 19.049], [2.774, 2.012, 23.104], [4.954, 5.292, 22.331], [1.237, 10.171, 20.553], [2.39, 4.918, 23.583], [3.038, 10.394, 24.345], [8.543, 8.909, 22.271], [6.446, 3.774, 22.598], [10.163, 8.679, 15.081], [6.624, 0.071, 20.557], [1.035, 10.482, 16.663], [10.317, 6.665, 24.226], [4.233, 8.832, 23.815], [0.852, 8.465, 16.722], [5.688, 0.526, 17.667], [4.691, 3.552, 24.66], [5.552, 10.413, 24.306], [8.079, 3.192, 23.644], [9.706, 2.932, 19.679], [6.08, 5.59, 18.867], [2.441, 8.39, 20.297], [8.8, 5.316, 18.567], [9.445, 1.697, 23.522], [6.038, 9.194, 18.229], [0.266, 0.247, 24.133], [7.427, 3.79, 20.853], [7.726, 5.763, 20.142], [6.888, 0.012, 22.68], [1.543, 2.061, 13.307], [2.208, 7.102, 16.061], [2.937, 7.245, 24.041], [1.747, 0.116, 22.612], [10.032, 8.274, 18.144], [1.353, 6.723, 22.834], [5.858, 8.666, 22.412], [2.268, 8.534, 18.329], [0.205, 5.021, 22.111], [0.895, 8.692, 22.949], [7.992, 7.876, 19.785], [4.768, 3.653, 20.434], [9.067, 6.423, 11.92], [3.197, 5.058, 18.682], [2.744, 6.513, 21.197], [4.348, 7.802, 19.672], [5.119, 5.729, 15.992], [9.192, 0.749, 15.407], [0.586, 5.051, 18.984], [2.497, 2.073, 15.113], [3.612, 1.503, 12.832], [7.739, 6.099, 13.754], [3.045, 4.627, 15.535], [6.847, 3.934, 14.012], [9.078, 2.89, 16.476], [0.756, 8.867, 13.201], [4.298, 7.644, 17.172], [5.208, 10.487, 14.13], [6.88, 4.284, 16.934], [0.444, 0.468, 13.758]]}, "structure_after_r2SCAN": {"cell_angstrom": [10.5, 10.5, 30.0], "elements": "O O O Si O O Si Si O O O O O O Si O O Si Si O O O Si O O Si Si Si Si O O O Si Si O O O O O O O O O Si O Si O O O O O O Si Si Si O Si O Si O Si O O Si O Si Si O O O O O O O Hf Hf O O O Hf O O O Hf O Hf Hf O O O O Hf O Hf O O Hf O Hf O Hf O O Hf O Hf O O O O O O Hf O O O O Hf Hf Hf O O O O O Hf O Hf O O O Hf Hf Hf O O Hf O Hf O O O O O O O O O O O Ac Ac O O Pb Ac O O Pb Ac Ac Ac O", "tags": "0101010001001100011110011111000000101000011100110011001110000000111100112121111221111222211111112111122221221222211122112221111212112112212211211111111111111111111", "positions_angstrom": [[1.491, 1.993, 8.87], [2.526, 4.094, 10.383], [9.067, 2.102, 5.364], [6.08, 9.412, 10.68], [9.126, 8.83, 7.521], [3.731, 6.032, 12.019], [10.117, 4.784, 8.245], [3.852, 3.66, 6.533], [1.049, 8.034, 7.588], [5.689, 8.709, 9.294], [8.272, 7.332, 5.521], [5.706, 0.946, 8.091], [8.25, 3.306, 11.833], [0.302, 10.085, 9.22], [5.2, 6.271, 7.147], [8.322, 10.027, 5.326], [3.523, 3.583, 8.093], [0.648, 1.04, 9.898], [2.43, 5.015, 11.728], [2.198, 4.028, 12.973], [0.604, 4.142, 16.62], [2.605, 4.09, 5.62], [10.39, 8.672, 8.524], [1.336, 1.094, 11.31], [1.158, 5.994, 11.328], [6.999, 2.704, 12.834], [8.609, 2.885, 10.358], [9.909, 3.65, 15.621], [1.323, 4.971, 5.995], [8.034, 4.657, 5.718], [4.728, 7.453, 6.142], [4.507, 6.543, 8.595], [7.152, 0.854, 8.842], [3.943, 8.838, 6.437], [3.475, 8.106, 10.573], [4.949, 4.838, 6.443], [9.763, 4.721, 9.855], [9.481, 3.463, 7.542], [6.614, 1.457, 5.645], [8.233, 0.871, 7.623], [0.058, 4.29, 5.256], [7.365, 10.284, 10.061], [5.733, 2.635, 11.775], [4.234, 8.02, 9.164], [1.112, 4.947, 7.623], [1.286, 8.006, 5.976], [9.745, 1.858, 10.072], [3.883, 1.892, 9.992], [4.82, 10.1, 6.011], [6.773, 6.34, 7.408], [9.007, 4.945, 15.23], [10.173, 7.519, 9.715], [9.26, 3.594, 5.924], [5.319, 1.043, 6.5], [2.8, 2.894, 9.345], [5.808, 8.176, 11.774], [4.542, 1.613, 11.413], [9.29, 6.03, 7.606], [9.034, 8.709, 5.897], [0.013, 8.662, 5.248], [8.076, 6.075, 6.524], [2.578, 8.879, 5.587], [1.52, 6.485, 5.498], [8.101, 0.973, 6.0], [7.356, 2.399, 9.484], [4.157, 7.635, 12.011], [10.149, 6.267, 10.796], [3.716, 8.432, 13.306], [3.565, 8.89, 8.016], [4.25, 2.17, 6.104], [5.172, 0.084, 11.326], [7.301, 1.215, 13.365], [6.717, 4.79, 23.976], [1.705, 2.709, 20.475], [4.005, 5.028, 24.075], [5.934, 8.163, 20.107], [1.457, 1.744, 18.165], [9.183, -0.072, 19.422], [0.3, 7.05, 20.52], [4.121, 1.125, 24.115], [8.029, -0.324, 24.117], [4.007, 9.839, 16.288], [0.182, 1.206, 21.917], [9.431, 8.416, 19.917], [6.631, 1.653, 18.35], [6.786, 6.718, 23.289], [1.222, 2.984, 22.506], [5.083, 6.74, 24.508], [-0.198, 2.908, 24.095], [0.09, 2.815, 14.348], [3.739, 0.51, 18.63], [0.402, 1.11, 19.751], [4.014, 2.451, 17.011], [2.526, 0.658, 16.785], [8.083, 0.853, 21.842], [5.936, 6.286, 20.998], [9.379, 8.498, 23.91], [3.087, 8.888, 21.893], [4.277, 5.237, 20.257], [6.561, 0.158, 15.912], [7.799, 1.447, 19.949], [7.845, 7.476, 24.682], [8.132, 5.6, 22.144], [8.995, 4.527, 23.669], [5.512, 1.374, 22.682], [3.351, 2.564, 19.006], [2.535, 1.534, 23.033], [4.715, 4.815, 22.26], [1.039, 9.709, 20.469], [2.15, 4.44, 23.512], [2.799, 9.917, 24.274], [8.304, 8.431, 22.2], [6.207, 3.296, 22.527], [9.805, 8.39, 15.053], [6.376, -0.401, 20.493], [0.911, 10.029, 16.549], [10.078, 6.187, 24.155], [3.994, 8.354, 23.745], [0.566, 8.063, 16.653], [5.534, 0.109, 17.649], [4.452, 3.075, 24.59], [5.313, 9.935, 24.235], [7.84, 2.715, 23.574], [9.502, 2.475, 19.636], [5.855, 5.12, 18.822], [2.208, 7.917, 20.217], [8.578, 4.851, 18.523], [9.206, 1.219, 23.452], [5.883, 8.749, 18.141], [0.027, -0.23, 24.062], [7.197, 3.321, 20.803], [7.479, 5.299, 20.063], [6.649, -0.465, 22.609], [1.498, 1.776, 13.27], [1.935, 6.898, 15.738], [2.698, 6.768, 23.971], [1.508, -0.362, 22.542], [9.763, 7.83, 18.1], [1.114, 6.245, 22.763], [5.619, 8.189, 22.342], [1.97, 7.959, 18.251], [-0.03, 4.542, 22.02], [0.656, 8.214, 22.878], [7.759, 7.398, 19.735], [4.527, 3.186, 20.407], [9.088, 6.408, 11.93], [2.981, 4.574, 18.622], [2.489, 6.03, 21.096], [4.113, 7.362, 19.582], [4.896, 5.346, 15.952], [9.011, 0.409, 15.187], [0.402, 4.676, 19.09], [2.571, 1.525, 14.977], [3.566, 1.505, 12.67], [7.748, 5.947, 13.8], [2.831, 4.256, 15.546], [6.767, 3.806, 13.959], [8.904, 2.556, 16.303], [0.766, 8.419, 13.396], [4.077, 7.304, 17.052], [4.937, 10.471, 14.138], [6.715, 3.872, 16.851], [0.462, 0.128, 13.632]]}, "run_times": ["melt and quench of 2 cells with the learned potential PET-MAD, 64 runs (163 atoms): 2,033 to 6,212 s each on 4 vCPUs (AMD EPYC, Intel Xeon).", "r²SCAN relaxation, 128 runs (163 atoms): 341 to 1,994 s each on 16 vCPUs (AMD EPYC, Intel Xeon).", "HSE06 single point, 4 runs (163 atoms): 802 to 1,280 s each on 16 vCPUs (AMD EPYC, Intel Xeon)."]}